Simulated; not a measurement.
{"formula": "Mg3HgS4", "space_group": "Pmn2_1", "property": "point defect", "of": {"defect": "Nd on Hg's site"}, "method": {"name": "r²SCAN supercell at one k-point, searched from several starting structures in PBEsol, corrected for its size, and set against HSE06's band edges, with the 4f electrons of Nd held in the core, as many as Nd³⁺ has", "program": "VASP 6.6.1, with our DFT code for the band edges and the permittivity, and pydefect 0.10.1 for the correction", "known_error": "This sort of defect wasn't checked systematically, but donors' levels deeper than 0.1 eV were 0.4 eV from measured ones on average, and anion vacancies' 0.6 eV; any level at which the 4f shell of Nd gains or loses an electron is missing, and so is any charge that needs one; formation energies were 0.5 eV off for Schottky and Frenkel pairs, nearly all in halides, and a like calculation of neutral oxygen vacancies was 0.8 eV off."}, "notes": ["Charges from +1 to −1 were calculated, in a supercell of 48 atoms whose images lie 9.6 Å apart. There, at one mean-value k-point, away from Γ, VASP relaxed twelve defect structures with PBEsol, and then, with r²SCAN, the best at each charge that the defect held. A relaxation stops, often at its first step in the second functional, once it is predicted to gain under 4 meV more in the first or 8 meV in the second, and that gain is counted. One that runs out of steps may have up to 50 meV left. The size correction (after Kumagai and Oba) uses a static permittivity of 8.0 to 8.7 by axis.", "Only the nearest neighbours are listed, so longer bonds may be left out.", "The remaining notes are on the crystal's structure and ground state.", "The gap in r²SCAN is typically 20 to 30% too narrow, by our tests."], "caution": "Some of these results are doubtful; see the notes after them.", "structure": {"cell": {"a": 8.114, "b": 7.025, "c": 6.585}, "sites": [["Mg", "2a", 0, 0.1684, 0], ["Mg", "4b", 0.2501, 0.6662, 0.0005], ["Hg", "2a", 0, 0.8333, 0.4975], ["S", "2a", 0, 0.1791, 0.6277], ["S", "2a", 0, 0.8351, 0.1064], ["S", "4b", 0.2413, 0.3389, 0.1282]], "relaxed_in": "r²SCAN", "starting_structure": "a calculated one from the Alexandria database"}, "values": {"stable_charges": null, "transition_levels": null, "formation_energy_with_fermi_level_at_valence_band_top_eV": null, "formation_energy_with_fermi_level_in_mid_gap_eV": null}, "ground_state": {"method": "r²SCAN", "program": "our DFT code", "energy_above_hull_meV_per_atom": 29, "magnetic_order": "none"}, "notes_on_the_results": {"notes": ["The band edges are HSE06's, by our DFT code, 3.2 eV apart. Aligned by the mean electrostatic potential, HSE06's valence-band top lies 0.41 eV below r²SCAN's, and its conduction-band bottom 0.14 eV above r²SCAN's, whose gap is 2.67 eV with the supercell's settings. These values leave out spin–orbit coupling, which hardly changes the ground state's gap. Unless it is said below, a deep level stays put while those edges move, so its depth changes by that edge's shift.", "The defect's levels aren't settled, since at a charge of −1 the whole cell rearranged. Started from the same rearrangement, the perfect supercell gains nothing that matters in PBEsol, so the rearrangement is the defect's own, and reaches too far for this cell.", "The study goes on without counting those runs of the defect, so none of the numbers below is settled. As the Fermi level rises through the gap, the defect's charge goes from +1 to 0. (+1/0) lies 2.46 eV above the valence-band top and 0.76 eV below the conduction-band bottom: its electron traps itself on a single Hg (one with 4 S neighbours). That comes from the closed shell's own orbital, counted from the band edge, which avoids the self-interaction that spreads such a carrier. This level moves with that edge, so HSE06's shift is no part of its depth. In our tests an electron that spreads this far over its neighbours came out up to 1 eV deeper than in HSE06, where that charge often wasn't stable. A missing state could only deepen the donor level.", "At a charge of +1, it has 4 S at 2.69 to 2.75 Å, where Hg had 4 S at 2.57 Å, and lies 0.3 Å off the site. At a charge of 0 the defect has the trapped electron. 46% of its orbital is on one Hg, with 45% in all on four S nearby. The Hg's 4 bonds to S, of 2.56 to 2.69 Å, lengthen by between 0.16 and 0.39 Å.", "Formation energy, not settled: 0.89 eV with the Fermi level in mid-gap (−0.72 eV at the valence-band top and 1.74 eV at the conduction-band bottom), under the conditions of growth that favour the defect most, with chemical potentials, counted from the elements at 0 K, of −5.25 eV for Nd and 0.00 eV for Hg, in equilibrium with elemental Hg, solid HgS from the Materials Project and solid Nd₂S₃ from the Materials Project. Where the energy is below zero, the defect would form until it had moved the Fermi level. These energies put the crystal 29 meV per atom above its competing phases of other formulas, which is within the functional's error, so it is taken as level with them, which narrows the chemical potentials' range or fixes them.", "At a charge of 0 the defect can capture a hole from the valence-band top, which frees 2.46 eV. Its luminescence isn't settled, since its levels aren't, so these numbers are only for information. The atoms then move, by 4.4 amu^½ Å in mass-weighted distance, and give 0.76 eV to phonons, so the emission peaks at 1.71 eV. Of that relaxation, 0.12 eV is the correction for the cell's size, mostly for the ions' polarisation beyond it. The motion and its forces are only those within the cell. By the forces that set off that motion, the phonons' mean energy is 29 meV, and so the Huang–Rhys factor is 26. That makes the band 0.35 eV wide at half its height in the cold, and 0.49 eV at 300 K. The two states' parabolas cross 0.96 eV up, which is the classical barrier to capture without light. Any error in HSE06's gap passes into these energies.", "At a charge of −1 at least one starting structure didn't settle, or rearranged the whole cell, and is left out. The 4f electrons of Nd are held in the core, so any band edge, level or trapping that they would bring is left out.", "These further numbers aren't settled. Another state at a charge of −1 isn't counted, since the whole cell rearranged. If it is counted, then by r²SCAN's own states, at +1, 0 and −1, without the trapped one, (+1/−1) lies 0.47 eV below the conduction-band bottom."]}, "run_times": {"this_property": ["Our DFT code, r²SCAN single point (16 atoms, 36 k-points): 15 s on 4 vCPUs (AMD EPYC).", "Our DFT code, HSE06 single point (16 atoms, 36 k-points): 96 s on 16 vCPUs (AMD EPYC).", "Our DFT code, r²SCAN single point with band energies (16 atoms, 54 k-points, bands at 4 k-points): 17 s on 4 vCPUs (AMD EPYC).", "Our DFT code, r²SCAN DFPT Γ-point phonons, permittivity and Born charges with their ground state (16 atoms, 48 k-points, further k-points of its own for the field's response): 66 s on 16 vCPUs (AMD EPYC).", "pydefect, finite-size charge corrections, 18 runs: 2 to 3 s each on 4 vCPUs, summing to 43 s.", "Its runs, timed or not, include those on the perfect crystal, and any on an element, but not those behind its hull of competing phases."]}}